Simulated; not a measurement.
{"formula": "C9H15NO7S", "space_group": "P1", "property": "Bader charges", "method": {"name": "r²SCAN+rVV10, with Bader's analysis of the density", "program": "our DFT code", "known_error": "In our tests on over 100 crystals, our DFT code's and VASP's mean charges of an element differed by 0.01 e in the median, and by about 0.3 e at most, in perchlorates, where our DFT code's match a calculation with all the electrons."}, "notes": ["Sites are numbered by element in the order of the structure's list, and are given only where an element's atoms differ by 0.05 e or more.", "A Bader charge is not an oxidation state: in a salt it's usually smaller, and in an alloy it also counts how the atoms share the space.", "Our own script averages the atoms' charges, and gives any maximum of the density on a bond between two like atoms of a non-metal or metalloid to those atoms.", "The remaining notes are on the crystal's structure and ground state.", "In a crystal of molecules, the gap in r²SCAN+rVV10 was typically 35 to 45% narrower than by G₀W₀ in our tests."], "values": {"mean_charges_e": {"C": 0.47, "H": 0.12, "O": -1.2, "N": -1.47, "S": 3.86}, "charges_of_unlike_sites_e": {"C1": 0.44, "C2": 0.5, "C3": -0.02, "C4": 1.0, "C5": 0.45, "C6": 0.47, "C7": -0.02, "C8": 0.51, "C9": 0.94, "H1": 0.08, "H2": 0.04, "H3": 0.07, "H4": 0.5, "H5": 0.02, "H6": 0.03, "H7": 0.49, "H8": 0.08, "H9": 0.06, "H10": 0.04, "H11": 0.08, "H12": 0.1, "H13": 0.04, "H14": 0.07, "H15": 0.05, "O1": -1.1, "O2": -1.22, "O3": -1.39, "O4": -1.1, "O5": -1.1, "O6": -1.1, "O7": -1.39}, "mean_basin_volumes_Å3": {"C": 6.9, "H": 5.8, "O": 14.4, "N": 17.8, "S": 4.0}}, "structure": {"cell": {"a": 5.954, "b": 6.548, "c": 7.263, "alpha": 80.19, "beta": 84.43, "gamma": 88.48}, "sites": [["C", "1a", 0, 0, 0], ["C", "1a", 0.0205, 0.7904, 0.9345], ["C", "1a", 0.1571, 0.4956, 0.654], ["C", "1a", 0.6021, 0.759, 0.0383], ["C", "1a", 0.6301, 0.0814, 0.8544], ["C", "1a", 0.7543, 0.067, 0.031], ["C", "1a", 0.7929, 0.6551, 0.5412], ["C", "1a", 0.8261, 0.6428, 0.0084], ["C", "1a", 0.9462, 0.6203, 0.6968], ["H", "1a", 0.0973, 0.1169, 0.9011], ["H", "1a", 0.1112, 0.3402, 0.6378], ["H", "1a", 0.1805, 0.7178, 0.9717], ["H", "1a", 0.2273, 0.9605, 0.5456], ["H", "1a", 0.2475, 0.5677, 0.5217], ["H", "1a", 0.2683, 0.4859, 0.7662], ["H", "1a", 0.4528, -0.0098, 0.3737], ["H", "1a", 0.467, 0.6532, 0.1033], ["H", "1a", 0.4931, 0.195, 0.8557], ["H", "1a", 0.6456, 0.7436, 0.5844], ["H", "1a", 0.7401, 0.1158, 0.7241], ["H", "1a", 0.7361, 0.2063, 0.0933], ["H", "1a", 0.7407, 0.5057, 0.5134], ["H", "1a", 0.858, 0.5443, 0.1411], ["H", "1a", 0.8803, 0.7392, 0.4135], ["O", "1a", 0.009, 0.8178, 0.7367], ["O", "1a", 0.1043, 0.9619, 0.176], ["O", "1a", 0.2636, 0.309, 0.1428], ["O", "1a", 0.535, 0.878, 0.8712], ["O", "1a", 0.6362, 0.9034, 0.1576], ["O", "1a", 0.8236, 0.5181, 0.8671], ["O", "1a", 0.9366, 0.2079, 0.3748], ["N", "1a", 0.31, 0.0526, 0.4325], ["S", "1a", 0.146, 0.1539, 0.279]], "relaxed_in": "r²SCAN+rVV10", "starting_structure": "a measured one from the Crystallography Open Database"}, "ground_state": {"method": "r²SCAN+rVV10", "program": "our DFT code", "energy_above_hull_meV_per_atom": 252, "magnetic_order": "none"}, "notes_on_the_results": {"notes": ["The basins leave out 2% of the cell, where the density is under 0.001 electrons per bohr³."]}, "run_times": {"this_property": ["Our DFT code, r²SCAN+rVV10 single point with Bader charges (33 atoms, 150 k-points): 23 s on 16 vCPUs (AMD EPYC)."]}}